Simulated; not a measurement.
{"material": "amorphous SiO₂/largely crystalline HfO₂ with an oxide layer of 75% Ba and 25% Mg", "family": "dipole layers between amorphous silica and largely crystalline hafnia", "design": {"dopant": "Ba", "codopant": "Mg", "share": 25}, "added_cations_1e14_per_cm2": {"Ba": 5.44, "Mg": 1.81}, "method": "Learned potentials made this structure. NEP89 quenched the two films, and PET-MAD relaxed them, and then, with every mass set to 25 u, melted the middle of the stack at 5000 K, held it at 3200 K for 4.5 ps, cooled it to 1400 K in 9 ps and then to 100 K, and relaxed it. r²SCAN at 500 eV (PAW, Γ point, dipole correction) then relaxed it for up to 12 steps, towards 0.12 eV/Å. Atoms tagged 0 stayed where the potentials put them, and those tagged 2 moved as one body. The undoped stacks' and crystalline oxides' values were calculated beforehand in the DFT code, with the same PAW files. A threshold shift is the vacuum step of a blank, which is the same stack with a layer of HfO₂, less this stack's.", "check_against_measurements": "This method missed its check: for six elements, differences between mean shifts were 0.32 V off, where 0.25 was allowed and predicting no change gives 0.44. That supports a large change's direction, and not its size. The other quantities are unchecked. No measured shift was compared for Ba.", "limits": "There is no silicon channel, gate metal or fixed charge, and the layer was put at the interface by hand. The potentials have no explicit long-range electrostatics. PET-MAD's energies favour large dipoles more than r²SCAN's do, so it probably exaggerates differences between layers. The slab's free faces can set its gap. The melt's height is fixed by an assumed volume for each oxide, which the added thickness mostly repeats.", "note": "This is one small glass. Its step scatters from glass to glass by 0.6 to 1.2 V, depending on the layer, so only the mean of many is a prediction. A state's shares are as the DFT code divides it among the atoms, and another division would give other shares.", "zero_of_the_shifts": "The blank only adds HfO₂ to HfO₂, which should shift nothing, yet its vacuum step lies 0.26 ± 0.05 V from that of the stack with no layer, for an unknown cause. So the zero of these shifts is unsure by about that much, and those from the blank were mostly more negative than the measured ones.", "threshold_shift_of_all_cells_V": {"mean": -1.314, "standard_error": 0.082, "cells": 126, "mean_from_the_stack_with_no_layer": -1.048}, "r2SCAN": {"vacuum_step_hafnia_less_silica_eV": 0.025, "slab_gap_eV": 3.809, "highest_filled_state_shares": {"Si": 0.0, "O": 0.92, "Hf": 0.02, "Ba": 0.06, "Mg": 0.0}, "lowest_empty_state_shares": {"Si": 0.17, "O": 0.71, "Hf": 0.02, "Ba": 0.09, "Mg": 0.01}, "threshold_shift_V": -1.958, "largest_force_left_eV_per_angstrom": 0.089, "dopants": {"Ba": {"effective_coordination_number": 4.79, "oxygen_bond_angstrom": 2.669, "share_of_its_oxygens_on_Si": 0.52, "share_of_its_oxygens_on_Hf": 0.64}, "Mg": {"effective_coordination_number": 3.88, "oxygen_bond_angstrom": 2.001, "share_of_its_oxygens_on_Si": 0.25, "share_of_its_oxygens_on_Hf": 0.88}}, "Si_O_Si_bridges": 43, "oxygens_on_one_Si": 10, "O_O_bonds": 0}, "structure_from_the_learned_potentials": {"cell_angstrom": [10.5, 10.5, 29.0], "elements": "Si O O O O Si Si O O O Si O Si O O Si Si O Si Si O O O O O O O Si O O Si O O O O O O O Si O Si Si O O Si O Si O O O O Si O O O O Si O O O Si O O Si O O Si O O Si Si Si O Hf Hf O O O O O O O O Hf O Hf O O O O O Hf O Hf O Hf O O O O O Hf Hf O O Hf Hf O O O O O Hf Hf O O O O Hf Hf O O O O Hf Hf O O O O Hf Hf O O Hf Hf O Hf Hf O O O Hf O O Ba Ba O Mg O Ba O Ba Mg Ba O O O Ba O", "tags": "0000010110110111001010101011001011000011011001010110110111100001101001002212221211111122212121211221211122121112221111221221121112222221122122111111111111111111", "positions_angstrom": [[2.89, 8.423, 5.643], [7.888, 6.806, 5.992], [8.286, 2.009, 6.97], [9.665, 8.575, 5.495], [4.387, 8.602, 5.068], [7.377, 2.696, 12.921], [6.776, 9.222, 8.525], [4.313, 3.944, 9.09], [0.629, 4.427, 12.145], [8.072, 8.752, 7.661], [9.213, 8.732, 10.981], [10.14, 2.261, 10.814], [1.938, 3.24, 6.71], [6.996, 0.165, 9.308], [7.894, 8.816, 11.94], [9.499, 5.948, 9.709], [1.843, 8.073, 8.184], [3.144, 2.26, 6.231], [1.336, 0.612, 15.2], [1.388, 6.0, 6.185], [5.611, 2.107, 10.39], [4.971, 0.527, 5.478], [2.637, 9.31, 12.263], [1.742, 9.541, 5.286], [8.876, 7.406, 10.079], [8.966, 5.626, 8.18], [0.521, 6.095, 10.217], [9.809, 3.635, 11.583], [0.643, 9.047, 7.643], [0.4, 2.81, 6.406], [10.398, 0.876, 10.019], [2.182, 4.626, 5.948], [5.627, 7.486, 12.243], [8.939, 4.683, 10.615], [7.006, 9.18, 5.233], [5.868, 2.868, 5.922], [1.496, 6.551, 7.717], [10.315, 5.756, 5.888], [1.582, 9.165, 11.08], [6.321, 8.253, 9.779], [8.16, 8.385, 6.067], [6.551, 0.822, 10.732], [6.379, 3.874, 12.536], [10.125, 0.452, 6.016], [8.85, 5.644, 6.556], [1.268, 0.164, 10.503], [0.329, 9.528, 6.106], [2.08, 8.299, 9.763], [4.987, 1.571, 7.982], [7.572, 1.469, 11.786], [2.138, 6.639, 12.567], [9.874, 1.693, 6.987], [9.311, 10.167, 10.23], [5.682, 10.161, 11.505], [2.157, 7.042, 5.208], [0.162, 8.551, 11.671], [6.312, 8.637, 11.43], [2.747, 5.054, 10.57], [8.517, 1.884, 16.758], [5.635, 9.435, 7.398], [4.702, 1.822, 6.389], [6.578, 3.609, 8.284], [3.113, 8.473, 7.26], [1.528, 5.667, 11.474], [6.986, 1.954, 14.3], [1.97, 3.516, 8.295], [2.793, 3.667, 9.685], [10.328, 1.296, 8.472], [8.047, 4.34, 6.092], [5.373, 2.76, 8.95], [7.188, 3.207, 6.814], [5.518, 9.542, 5.785], [3.438, 2.075, 22.104], [10.437, 0.605, 23.497], [0.044, 4.858, 19.818], [6.933, 2.074, 22.109], [5.183, 4.562, 23.874], [5.188, 7.003, 23.925], [5.192, 8.585, 20.314], [5.189, 9.812, 23.87], [8.647, 8.543, 20.257], [5.021, 5.806, 19.614], [10.258, 8.544, 18.135], [3.586, 9.709, 19.669], [5.3, 1.324, 16.716], [10.324, 9.707, 19.721], [10.434, 4.602, 21.917], [10.432, 7.326, 22.112], [10.443, 9.854, 21.913], [6.81, 3.225, 18.261], [1.69, 9.809, 23.868], [2.875, 8.175, 14.05], [3.435, 4.603, 21.919], [3.395, 4.74, 19.888], [10.436, 2.077, 22.111], [6.856, 4.883, 19.536], [1.698, 9.023, 20.219], [3.436, 7.324, 22.114], [8.684, 4.562, 23.873], [5.455, 4.542, 15.787], [6.94, 7.322, 22.106], [8.925, 2.173, 18.648], [6.886, 9.672, 19.778], [8.902, 5.926, 19.447], [1.69, 1.75, 23.921], [3.438, 0.604, 23.496], [1.691, 2.324, 18.362], [8.682, 7.006, 23.932], [6.918, 6.066, 17.905], [1.799, 7.387, 15.42], [8.398, 0.525, 19.593], [3.442, 9.848, 21.914], [6.936, 5.856, 23.501], [8.684, 3.192, 22.399], [3.388, 3.585, 18.183], [1.755, 5.834, 19.447], [5.13, 3.351, 20.266], [3.113, 1.09, 19.007], [6.935, 0.607, 23.5], [8.685, 8.442, 22.397], [5.445, 0.535, 19.598], [1.683, 4.558, 23.873], [8.69, 9.815, 23.865], [8.703, 3.476, 20.227], [6.778, 3.147, 16.044], [1.685, 8.44, 22.397], [8.175, 4.343, 15.446], [7.15, 8.956, 17.921], [0.009, 3.623, 18.166], [5.184, 1.755, 23.927], [5.185, 3.194, 22.399], [5.189, 8.44, 22.398], [1.68, 7.001, 23.927], [6.936, 9.852, 21.916], [10.431, 5.854, 23.502], [4.931, 2.119, 18.546], [1.657, 3.35, 20.286], [1.686, 3.192, 22.397], [3.433, 5.854, 23.504], [4.574, 8.271, 15.03], [8.684, 1.755, 23.926], [6.937, 4.6, 21.918], [8.426, 7.42, 18.019], [0.133, 10.063, 15.464], [1.148, 1.622, 13.962], [4.227, 6.589, 17.149], [6.912, 6.295, 14.668], [3.729, 9.06, 17.857], [4.229, 10.044, 16.28], [2.728, 10.202, 14.947], [0.004, 3.714, 15.203], [2.689, 2.436, 10.62], [8.043, 10.232, 15.602], [0.277, 8.265, 16.239], [3.36, 1.38, 12.666], [8.917, 7.5, 16.101], [1.584, 1.634, 16.488], [8.935, 3.305, 12.901], [5.699, 5.445, 10.799], [0.226, 1.054, 18.96]]}, "structure_after_r2SCAN": {"cell_angstrom": [10.5, 10.5, 29.0], "elements": "Si O O O O Si Si O O O Si O Si O O Si Si O Si Si O O O O O O O Si O O Si O O O O O O O Si O Si Si O O Si O Si O O O O Si O O O O Si O O O Si O O Si O O Si O O Si Si Si O Hf Hf O O O O O O O O Hf O Hf O O O O O Hf O Hf O Hf O O O O O Hf Hf O O Hf Hf O O O O O Hf Hf O O O O Hf Hf O O O O Hf Hf O O O O Hf Hf O O Hf Hf O Hf Hf O O O Hf O O Ba Ba O Mg O Ba O Ba Mg Ba O O O Ba O", "tags": "0000010110110111001010101011001011000011011001010110110111100001101001002212221211111122212121211221211122121112221111221221121112222221122122111111111111111111", "positions_angstrom": [[2.89, 8.423, 5.643], [7.888, 6.806, 5.992], [8.286, 2.009, 6.97], [9.665, 8.575, 5.495], [4.387, 8.602, 5.068], [7.276, 2.665, 12.819], [6.776, 9.222, 8.525], [4.294, 3.929, 9.056], [0.57, 4.351, 12.112], [8.072, 8.752, 7.661], [9.222, 8.699, 10.98], [10.138, 2.204, 10.81], [1.938, 3.24, 6.71], [6.983, 0.167, 9.275], [7.912, 8.823, 11.941], [9.461, 5.898, 9.719], [1.843, 8.073, 8.184], [3.144, 2.26, 6.231], [0.938, 0.3, 14.997], [1.388, 6.0, 6.185], [5.557, 2.078, 10.378], [4.971, 0.527, 5.478], [2.654, 9.251, 12.213], [1.742, 9.541, 5.286], [8.853, 7.353, 10.115], [8.966, 5.626, 8.18], [0.495, 6.031, 10.173], [9.745, 3.56, 11.569], [0.643, 9.047, 7.643], [0.4, 2.81, 6.406], [10.387, 0.83, 10.006], [2.182, 4.626, 5.948], [5.666, 7.473, 12.226], [8.904, 4.614, 10.585], [7.006, 9.18, 5.233], [5.868, 2.868, 5.922], [1.496, 6.551, 7.717], [10.315, 5.756, 5.888], [1.592, 9.136, 11.048], [6.336, 8.247, 9.769], [8.16, 8.385, 6.067], [6.521, 0.813, 10.693], [6.38, 3.928, 12.426], [10.125, 0.452, 6.016], [8.85, 5.644, 6.556], [1.266, 0.116, 10.448], [0.329, 9.528, 6.106], [2.1, 8.252, 9.752], [4.987, 1.571, 7.982], [7.593, 1.512, 11.636], [2.066, 6.564, 12.488], [9.874, 1.693, 6.987], [9.31, 10.105, 10.178], [5.702, 10.144, 11.498], [2.157, 7.042, 5.208], [0.177, 8.514, 11.647], [6.341, 8.63, 11.425], [2.711, 4.967, 10.567], [8.077, 1.428, 16.554], [5.635, 9.435, 7.398], [4.702, 1.822, 6.389], [6.578, 3.609, 8.284], [3.113, 8.473, 7.26], [1.464, 5.568, 11.426], [6.681, 1.765, 14.023], [1.97, 3.516, 8.295], [2.797, 3.59, 9.684], [10.328, 1.296, 8.472], [8.047, 4.34, 6.092], [5.368, 2.758, 8.953], [7.188, 3.207, 6.814], [5.518, 9.542, 5.785], [2.955, 1.624, 21.873], [9.954, 0.153, 23.266], [-0.424, 4.428, 19.61], [6.45, 1.623, 21.878], [4.699, 4.111, 23.643], [4.705, 6.552, 23.694], [4.722, 8.152, 20.078], [4.706, 9.36, 23.639], [8.164, 8.098, 19.998], [4.567, 5.358, 19.384], [9.808, 8.189, 17.902], [3.112, 9.285, 19.46], [4.927, 0.95, 16.489], [9.85, 9.298, 19.515], [9.951, 4.151, 21.686], [9.949, 6.875, 21.881], [9.959, 9.402, 21.682], [6.363, 2.827, 18.048], [1.207, 9.357, 23.637], [2.587, 8.002, 13.988], [2.952, 4.152, 21.687], [2.936, 4.314, 19.665], [9.952, 1.626, 21.88], [6.426, 4.479, 19.31], [1.222, 8.599, 19.989], [2.952, 6.872, 21.883], [8.2, 4.111, 23.642], [4.992, 4.088, 15.508], [6.457, 6.87, 21.875], [8.463, 1.734, 18.444], [6.408, 9.242, 19.547], [8.461, 5.512, 19.214], [1.206, 1.299, 23.689], [2.955, 0.153, 23.264], [1.232, 1.898, 18.19], [8.198, 6.555, 23.701], [6.482, 5.673, 17.677], [1.484, 7.112, 15.29], [7.931, 0.098, 19.394], [2.958, 9.397, 21.682], [6.453, 5.405, 23.27], [8.201, 2.741, 22.168], [2.926, 3.161, 17.954], [1.286, 5.389, 19.199], [4.647, 2.905, 20.035], [2.667, 0.654, 18.74], [6.451, 0.155, 23.269], [8.202, 7.991, 22.166], [4.979, 0.11, 19.356], [1.2, 4.107, 23.642], [8.206, 9.364, 23.634], [8.222, 3.061, 19.997], [6.355, 2.765, 15.863], [1.202, 7.988, 22.166], [7.785, 3.968, 15.36], [6.698, 8.561, 17.669], [-0.461, 3.198, 17.962], [4.7, 1.304, 23.696], [4.701, 2.743, 22.168], [4.705, 7.989, 22.167], [1.196, 6.55, 23.695], [6.453, 9.401, 21.685], [9.948, 5.403, 23.271], [4.48, 1.713, 18.337], [1.192, 2.917, 20.064], [1.203, 2.741, 22.166], [2.949, 5.403, 23.273], [4.288, 7.984, 14.927], [8.2, 1.304, 23.695], [6.454, 4.148, 21.687], [7.995, 7.038, 17.811], [-0.248, 9.711, 15.168], [0.844, 1.328, 13.762], [3.777, 6.196, 16.952], [6.52, 5.93, 14.554], [3.285, 8.626, 17.664], [3.902, 9.685, 16.18], [2.376, 9.944, 14.869], [-0.345, 3.428, 15.213], [2.739, 2.344, 10.595], [7.629, 9.836, 15.33], [-0.115, 7.933, 16.031], [3.21, 1.328, 12.783], [8.529, 7.112, 15.892], [1.072, 1.303, 16.299], [8.854, 3.239, 12.877], [5.599, 5.507, 10.726], [-0.237, 0.635, 18.763]]}, "run_times": ["melt and quench of 2 cells with the learned potential PET-MAD, 64 runs (160 atoms): 1,938 to 5,224 s each on 4 vCPUs (AMD EPYC, Intel Xeon).", "r²SCAN relaxation, 127 runs (160 atoms): 118 to 1,087 s each on 16 vCPUs (AMD EPYC, Intel Xeon).", "HSE06 single point, 4 runs (160 atoms): 480 to 941 s each on 16 vCPUs (AMD EPYC, Intel Xeon)."]}